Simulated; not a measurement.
{"formula": "SrFePuN3", "space_group": "P2_1/m", "property": "effective masses", "method": {"name": "r²SCAN without spin–orbit coupling or phonons, as the bare bands' conductivity masses, averaged over each edge's carriers at 300 K", "program": "The DFT code and BoltzTraP2 26.3.1"}, "notes": ["A carrier's mass is the harmonic mean over directions.", "The distance to the next band is the least at one k-point, among the states within 0.1 eV of the edge.", "The moments are held in their order, which a real crystal may have lost at 300 K. Another order, even of nearly the same energy, can halve or double a heavy mass.", "Values are capped at 50 mₑ. A heavier mass is only rough, and the interpolation's noise can make it far too light.", "In reality an actinide's 5f bands are much changed by spin–orbit coupling and by correlation, which are left out, so the figures for any edge that is made of them are only a rough guide.", "The remaining notes are on the crystal's structure and ground state.", "A partly filled 5f shell has several states in r²SCAN, and a calculation can end in one that is up to 0.1 eV per atom above the lowest, with another gap and another ranking of the magnetic orders.", "r²SCAN puts the filled 5f levels of plutonium too high and the empty ones too low, so the real gap may be much wider than r²SCAN's.", "r²SCAN can choose the wrong magnetic order, or give one to a crystal that really has none."], "caution": "Some of these results are doubtful; see the notes after them.", "values": {"electron_mass_mₑ": 7.7, "electron_masses_by_direction_mₑ": {"along b": 3.0, "along c": 19, "normal to the bc plane": "over 50"}, "electron_density_of_states_mass_mₑ": 9.5, "effective_density_of_conduction_states_at_300_K_per_cm3": 7.4e+20, "distance_to_the_next_conduction_band_of_its_spin_eV": 0.0, "hole_mass_mₑ": 10, "hole_masses_by_direction_mₑ": {"along b": 4.9, "along c": 11, "normal to the bc plane": "over 50"}, "hole_density_of_states_mass_mₑ": 7.4, "effective_density_of_valence_states_at_300_K_per_cm3": 5e+20, "distance_to_the_next_valence_band_of_its_spin_eV": 0.13}, "structure": {"cell": {"a": 7.384, "b": 3.465, "c": 7.623, "beta": 100.8}, "sites": [["Sr", "2e", 0.1761, 0.25, 0.2006], ["Fe", "2e", 0.086, 0.25, 0.5924], ["Pu", "2e", 0.6491, 0.25, 0.1648], ["N", "2e", 0.1377, 0.25, 0.8462], ["N", "2e", 0.5619, 0.25, 0.8671], ["N", "2e", 0.8318, 0.25, 0.4942]], "relaxed_in": "r²SCAN", "starting_structure": "a calculated one from the Alexandria database"}, "ground_state": {"method": "r²SCAN", "program": "dft", "energy_above_hull_meV_per_atom": 38, "magnetic_order": "antiferromagnetic", "kind_of_order_is_decided_in_this_method": false}, "notes_on_the_results": {"notes": ["Electrons: 2.99 mₑ along b, 18.7 along c and over 690 normal to the bc plane, with a harmonic mean of 7.70. Their density-of-states mass, with all bands and valleys, is 9.55 mₑ. At the edge's own wavevector, the next band of its spin lies 0.14 eV higher. Among the states within 0.1 eV of the edge, that vertical distance falls to zero.", "Holes: 4.91 mₑ along b, 11.3 along c and 730 normal to the bc plane, with a harmonic mean of 10.2. Their density-of-states mass, with all bands and valleys, is 7.35 mₑ. At the edge's own wavevector, the next band of its spin lies 0.19 eV lower. Among the states within 0.1 eV of the edge, that vertical distance falls to about 0.13 eV.", "The gap of these bands, 0.49 eV, is well under HSE06's, 1.99, so their edges may be other states than the real ones, or have other shapes.", "The real crystal may be a metal, without these band edges.", "The magnetic cell is twice as large as the crystal's primitive cell. That folds the bands, so the next band can be the same one, brought from another wavevector.", "The remaining notes are on the crystal's structure and ground state.", "The ground state's moments on plutonium are the spins alone, without the orbital moments that spin–orbit coupling brings. The real moments on plutonium, and their order, may be quite different, or they may vanish.", "Its orders lie further apart than couplings of spins could put them, mostly by their fillings of the 5f orbitals, so the order is in doubt."], "on_the_method": {"known_error": "We have no test on magnets or on bands as narrow as its electrons' and holes', whose masses depend strongly on the functional, and whose real carriers often hop as small polarons."}}, "run_times": {"this_property": ["r²SCAN single point with band energies, 7 runs (24 atoms, 108 k-points, spin-polarised): from 2.1 min (bands at 1 k-point) to 4.9 min (bands at 320 k-points) on 16 vCPUs (Intel Xeon), summing to 25 min.", "BoltzTraP2, band interpolation and Boltzmann transport (24 atoms, 22 bands, 614 irreducible k-points): 28 s on 4 vCPUs (AMD EPYC).", "Together these used 6.7 vCPU-hours."]}}